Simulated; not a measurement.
{"formula": "Sc2Ru3Al", "space_group": "Cmmm", "property": "electric field gradients and quadrupole couplings", "method": {"name": "r²SCAN", "program": "dft", "known_error": "In our tests on 74 crystals, 83 quadrupole couplings of various elements lay typically 10% from the measured ones, and within 25% four times in five, though small ones can be far off."}, "notes": ["The gradients are for atoms at rest. Vzz is the tensor's principal value of largest size. A coupling is the size of eQVzz/h, for the isotope's tabulated quadrupole moment Q (Stone, IAEA, INDC(NDS)-0833, 2021). A site's number counts its element's sites in the structure's order."], "caution": "Some of these results are doubtful; see the notes after them.", "values": {"sites": {"Sc": {"Vzz_1e21_V_per_m2": -0.51, "asymmetry": 0.3, "isotope": "45Sc", "quadrupole_coupling_size_MHz": 2.72, "highest_NQR_line_MHz": 0.579}, "Ru1": {"Vzz_1e21_V_per_m2": 5.54, "asymmetry": 0.86, "isotope": "101Ru", "quadrupole_coupling_size_MHz": 61.6, "highest_NQR_line_MHz": 16.7}, "Ru2": {"Vzz_1e21_V_per_m2": 3.88, "asymmetry": 0.64, "isotope": "101Ru", "quadrupole_coupling_size_MHz": 43.2, "highest_NQR_line_MHz": 12.1}, "Al": {"Vzz_1e21_V_per_m2": 0.64, "asymmetry": 0.17, "Vzz_axis": "along c", "isotope": "27Al", "quadrupole_coupling_size_MHz": 2.27, "highest_NQR_line_MHz": 0.678}}}, "structure": {"cell": {"a": 4.365, "b": 13.228, "c": 3.173}, "sites": [["Sc", "4i", 0, 0.3372, 0], ["Ru", "2c", 0.5, 0, 0.5], ["Ru", "4j", 0, 0.1602, 0.5], ["Al", "2a", 0, 0, 0]], "relaxed_in": "r²SCAN", "starting_structure": "a calculated one from the Alexandria database"}, "ground_state": {"method": "r²SCAN", "program": "dft", "energy_above_hull_meV_per_atom": 17, "magnetic_order": "none"}, "notes_on_the_results": {"notes": ["By Löwdin's projections, Al's p orbital along the axis of Vzz holds 0.72 electrons, and the two across it 0.78 each on average. These counts move charge from anions to cations, so they compare only between sites with like neighbours, and to about 0.03 electron. In our tests an imbalance of under 0.2 electron followed the gradient poorly.", "At Sc, Ru1 and Ru2, a coarser mesh of k-points may change the gradient by up to a quarter, or by 0.04 × 10²¹ V/m² where it is small.", "Where the asymmetry is near 1, Vzz's sign and axis say little."]}, "run_times": {"this_property": ["r²SCAN single point with electric field gradients (6 atoms, 4,160 k-points): 16 s on 16 vCPUs (AMD EPYC).", "r²SCAN single point with electric field gradients (6 atoms, 1,950 k-points): 25 s on 4 vCPUs (AMD EPYC).", "r²SCAN single point (6 atoms, 972 k-points): 18 s on 4 vCPUs (AMD EPYC).", "Together these used 7.1 vCPU-minutes."]}}